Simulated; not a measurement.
{"formula": "MnNiIr2", "space_group": "P4/mmm", "property": "plasma frequency and Fermi velocity", "method": {"name": "r²SCAN", "program": "The DFT code and BoltzTraP2 26.3.1", "known_error": "In our tests on 28 metals, its plasma frequencies missed the measured ones by 13% in the median and were mostly too high, most of all in the magnets Fe and FeSn, at 1.7 and 2.6 times the measured."}, "notes": ["BoltzTraP2 interpolated the bands from 2223 irreducible k-points. The sums over the Fermi surface are at 300 K, without spin–orbit coupling. The plasma frequency is Drude's, unscreened. All electrons are taken to have one mean free path λ, which isn't calculated. Correlations that make electrons heavier are left out.", "These are the figures of the magnetic order that is given, and can change much with that order.", "The remaining notes are on the crystal's structure and ground state.", "r²SCAN can give a metal moments that are too large, or that the real one lacks, and can choose the wrong order."], "values": {"plasma_frequency_eV": 6.11, "rms_fermi_velocity_1e5_m_per_s": 5.0, "resistivity_times_mean_free_path_1e-16_ohm_m2": 7.19, "lowest_plasma_frequency_eV": 5.52, "highest_plasma_frequency_eV": 6.38, "resistivity_times_mean_free_path_along_best_axis_1e-16_ohm_m2": 6.69, "resistivity_times_mean_free_path_along_worst_axis_1e-16_ohm_m2": 8.45, "spin_polarisation_of_current_percent": 31}, "structure": {"cell": {"a": 3.799, "c": 3.589}, "sites": [["Mn", "1a", 0, 0, 0], ["Ni", "1c", 0.5, 0.5, 0], ["Ir", "2e", 0, 0.5, 0.5]], "relaxed_in": "r²SCAN", "starting_structure": "a calculated one from the Alexandria database"}, "ground_state": {"method": "r²SCAN", "program": "dft", "energy_above_hull_meV_per_atom": 40, "magnetic_order": "ferromagnetic"}, "notes_on_the_results": {"notes": ["The plasma frequency is 6.38 eV in the ab plane and 5.52 along c, with a root mean square of 6.11.", "The resistivity times λ is 6.69 × 10⁻¹⁶ Ω m² in the ab plane and 8.45 along c, with a harmonic mean of 7.19.", "The mean plasma frequency is 4.94 eV for the majority spin and 3.60 eV for the minority spin, which add in squares. In these sums the two spins have 0.52 and 0.22 states per eV and atom, with root-mean-square velocities of 4.84 and 5.37 × 10⁵ m/s. With one relaxation time, the current's spin polarisation is 31%, in favour of the majority spin."]}, "run_times": {"this_property": ["r²SCAN single point with band energies, 9 runs (4 atoms, 5,120 k-points, spin-polarised): from 14 s (bands at 140 k-points) to 18 s (bands at 741 k-points) on 16 vCPUs (AMD EPYC), summing to 2.4 min.", "BoltzTraP2, band interpolation and Boltzmann transport, 4 runs (4 atoms): from 30 s (13 bands, 140 irreducible k-points) to 1.7 min (14 bands, 2,223 irreducible k-points) on 4 vCPUs (AMD EPYC), summing to 3.5 min.", "Together these used 53 vCPU-minutes."]}}